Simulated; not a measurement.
{"material": "monolayer GeS on Ag(100)", "family": "contacts to monolayer semiconductors", "design": {"channel": "GeS", "contact": "Ag", "face": "(100)"}, "system": "monolayer GeS on Ag(100)", "channel": "GeS", "contact": "Ag", "contact_structure": "fcc", "contact_face": "(100)", "method": "One unstrained sheet on a slab of the contact, relaxed in r²SCAN+rVV10 by our DFT code, with 0.1 eV of Gaussian smearing, from a structure that the learned potential PET-MAD had chosen and relaxed. The free sheet's HSE06 band edges, with spin–orbit shifts from r²SCAN in VASP, are placed by the electrostatic potential at the sheet's innermost atoms. The values are the cells' weighted mean.", "check_against_measurements": {"summary": "Against published spectra of 18 monolayers on clean conductors (such as those of Bruix et al.), hole barriers were 0.20 eV off (root mean square, and 0.64 at worst), and the change from one channel to another 0.13 eV off, while three monolayer transistors' electron barriers (Xing et al. and Liu et al.) were 0.16 to 0.63 eV under the calculated ones. The change from one contact to another is much less sure: in those spectra it was 0.23 eV off, no better than predicting no change (0.20), and in devices, mostly of thicker flakes that were calculated as one sheet, it was 0.34 eV off against 0.42, a gain that rests on one laboratory's series, with only 5 of 14 large calculated changes measured at half their size or more. One more measured contact gave no result, as its relaxation didn't settle. A later comparison, with one spectrum each of MoSSe, WSSe, PtTe₂, phosphorene, arsenene and PbI₂ (such as that of Sakano et al.), was worse: their hole barriers were 0.38 eV off (0.73 for phosphorene), and a change of channel 0.41 eV, against 0.73 for predicting none. Beyond those, only the dichalcogenides of Mo and W, PtSe₂, InSe and GaSe were compared. The other properties, the metallic compounds and most of the other contacts weren't.", "properties": {"electron barrier": {"bar": "missed, with an error of 0.23 eV in a change of contact in spectra, against 0.20 for predicting no change, though it met the bar in devices and, over all the spectra, for a change of channel", "least_change_taken_as_resolved": "0.45 eV"}, "hole barrier": {"bar": "missed, with an error of 0.23 eV in a change of contact in spectra, against 0.20 for predicting no change, though it met the bar in devices and, over all the spectra, for a change of channel", "least_change_taken_as_resolved": "0.45 eV"}}, "failed": {"a barrier's change between two contacts, against spectra": "an error in a change of 0.23 eV, against a bar of 0.40 and 0.20 for predicting no change, though it beat that against devices"}}, "limits": "This is an ideal, clean and static contact to an undoped sheet, unlike a metal that is evaporated straight onto one. The free sheet's edges are moved rigidly, which leaves out the contact's screening of the gap and the mixing of their states. Barriers read from transistors can be far lower. Only pure Fe, Co and Ni have spin, and no charge density wave is looked for, though a contact's free top layer can relax into one. The sheet can shift one thin slab's work function by up to about 0.3 eV.", "caution": "Some of these results are doubtful; see the notes after them.", "definitions": "The electron barrier is the sheet's conduction edge less the Fermi level, and the hole barrier the Fermi level less its valence edge. The spacing is between the two facing planes of atoms. The work of separation parts the two without letting either relax.", "free_sheet": {"structure": "puckered", "lattice_A": [3.532, 4.607], "ionisation_energy_eV": 5.555, "electron_affinity_eV": 3.155}, "values": {"electron_barrier_eV": 0.75, "hole_barrier_eV": 1.649, "work_function_of_slab_underside_eV": 4.306, "vacuum_level_change_on_adding_sheet_eV": -0.218, "rigid_work_of_separation_J_per_m2": 0.897, "spacing_between_outer_planes_A": 2.539}, "cells": [{"contact_thickness": "5 planes", "contact_strains": [0.0076, -0.0281], "area_A2": 65.09, "weight": 0.5, "values": {"electron_barrier_eV": 0.75, "hole_barrier_eV": 1.65, "work_function_of_slab_underside_eV": 4.305, "vacuum_level_change_on_adding_sheet_eV": -0.216, "rigid_work_of_separation_J_per_m2": 0.906, "spacing_between_outer_planes_A": 2.54}, "largest_force_eV_per_A": 0.016, "structure_from_learned_potential": {"cell_A": [[3.532, 4.607, 0.0], [-10.597, 4.607, 0.0], [0.0, 0.0, 27.506]], "symbols": ["Ge", "Ge", "S", "S", "Ge", "Ge", "S", "S", "Ge", "Ge", "S", "S", "Ge", "Ge", "S", "S", "Ag", "Ag", "Ag", "Ag", "Ag", "Ag", "Ag", "Ag", "Ag", "Ag", "Ag", "Ag", "Ag", "Ag", "Ag", "Ag", "Ag", "Ag", "Ag", "Ag", "Ag", "Ag", "Ag", "Ag", "Ag", "Ag", "Ag", "Ag", "Ag", "Ag", "Ag", "Ag", "Ag", "Ag", "Ag", "Ag", "Ag", "Ag", "Ag", "Ag"], "positions_A": [[-9.702, 9.738, 17.818], [-7.958, 12.059, 20.491], [-9.732, 10.489, 20.156], [-7.962, 12.773, 18.133], [-6.208, 9.66, 17.786], [-4.484, 12.02, 20.499], [-6.236, 10.437, 20.119], [-4.472, 12.694, 18.156], [-2.683, 5.111, 17.84], [-0.916, 7.443, 20.506], [-2.684, 5.852, 20.158], [-0.907, 8.118, 18.158], [-2.71, 9.655, 17.844], [-0.955, 12.014, 20.503], [-2.716, 10.419, 20.151], [-0.937, 12.662, 18.158], [0.016, 0.033, 15.285], [-2.254, 1.662, 15.419], [-4.412, 3.448, 15.349], [-6.589, 5.233, 15.305], [1.78, 2.304, 15.442], [-0.48, 3.965, 15.322], [-2.642, 5.777, 15.346], [-4.839, 7.51, 15.388], [-6.844, 7.198, 13.286], [1.546, 4.319, 13.286], [-0.662, 6.046, 13.286], [-6.403, 3.167, 13.286], [-8.61, 4.895, 13.286], [-0.221, 2.015, 13.286], [-2.429, 3.743, 13.286], [-4.636, 5.47, 13.286], [-6.623, 5.182, 11.173], [1.766, 2.303, 11.173], [-0.442, 4.031, 11.173], [-2.649, 5.758, 11.173], [-4.857, 7.486, 11.173], [0.0, 0.0, 11.173], [-2.208, 1.728, 11.173], [-4.416, 3.455, 11.173], [-6.403, 3.167, 9.059], [-8.61, 4.895, 9.059], [-0.221, 2.015, 9.059], [-2.429, 3.743, 9.059], [-4.636, 5.47, 9.059], [-6.844, 7.198, 9.059], [1.546, 4.319, 9.059], [-0.662, 6.046, 9.059], [-2.649, 5.758, 7.0], [-4.857, 7.486, 7.0], [0.0, 0.0, 7.0], [-2.208, 1.728, 7.0], [-4.416, 3.455, 7.0], [-6.623, 5.182, 7.0], [1.766, 2.303, 7.0], [-0.442, 4.031, 7.0]]}, "structure_after_dft": {"cell_A": [[3.532, 4.607, 0.0], [-10.597, 4.607, 0.0], [0.0, 0.0, 27.506]], "symbols": ["Ge", "Ge", "S", "S", "Ge", "Ge", "S", "S", "Ge", "Ge", "S", "S", "Ge", "Ge", "S", "S", "Ag", "Ag", "Ag", "Ag", "Ag", "Ag", "Ag", "Ag", "Ag", "Ag", "Ag", "Ag", "Ag", "Ag", "Ag", "Ag", "Ag", "Ag", "Ag", "Ag", "Ag", "Ag", "Ag", "Ag", "Ag", "Ag", "Ag", "Ag", "Ag", "Ag", "Ag", "Ag", "Ag", "Ag", "Ag", "Ag", "Ag", "Ag", "Ag", "Ag"], "positions_A": [[-9.697, 9.763, 17.83], [-7.961, 12.072, 20.494], [-9.733, 10.498, 20.199], [-7.952, 12.778, 18.103], [-6.225, 9.676, 17.824], [-4.48, 12.01, 20.51], [-6.249, 10.438, 20.2], [-4.477, 12.685, 18.147], [-2.684, 5.135, 17.843], [-0.923, 7.451, 20.488], [-2.686, 5.838, 20.198], [-0.917, 8.103, 18.103], [-2.732, 9.66, 17.844], [-0.965, 11.997, 20.493], [-2.729, 10.394, 20.195], [-0.961, 12.631, 18.121], [0.023, 0.026, 15.25], [-2.262, 1.647, 15.338], [-4.415, 3.45, 15.294], [-6.59, 5.23, 15.253], [1.781, 2.326, 15.339], [-0.494, 3.956, 15.283], [-2.649, 5.757, 15.282], [-4.821, 7.536, 15.324], [-6.844, 7.198, 13.247], [1.546, 4.319, 13.247], [-0.662, 6.046, 13.247], [-6.403, 3.167, 13.247], [-8.61, 4.895, 13.247], [-0.221, 2.015, 13.247], [-2.429, 3.743, 13.247], [-4.636, 5.47, 13.247], [-6.623, 5.182, 11.174], [1.766, 2.303, 11.174], [-0.442, 4.031, 11.174], [-2.649, 5.758, 11.174], [-4.857, 7.486, 11.174], [0.0, 0.0, 11.174], [-2.208, 1.728, 11.174], [-4.416, 3.455, 11.174], [-6.403, 3.167, 9.106], [-8.61, 4.895, 9.106], [-0.221, 2.015, 9.106], [-2.429, 3.743, 9.106], [-4.636, 5.47, 9.106], [-6.844, 7.198, 9.106], [1.546, 4.319, 9.106], [-0.662, 6.046, 9.106], [-2.649, 5.758, 7.067], [-4.857, 7.486, 7.067], [0.0, 0.0, 7.067], [-2.208, 1.728, 7.067], [-4.416, 3.455, 7.067], [-6.623, 5.182, 7.067], [1.766, 2.303, 7.067], [-0.442, 4.031, 7.067]]}}, {"contact_thickness": "6 planes", "contact_strains": [0.0076, -0.0281], "area_A2": 65.09, "weight": 0.5, "values": {"electron_barrier_eV": 0.751, "hole_barrier_eV": 1.649, "work_function_of_slab_underside_eV": 4.307, "vacuum_level_change_on_adding_sheet_eV": -0.219, "rigid_work_of_separation_J_per_m2": 0.888, "spacing_between_outer_planes_A": 2.538}, "largest_force_eV_per_A": 0.013, "structure_from_learned_potential": {"cell_A": [[3.532, 4.607, 0.0], [-10.597, 4.607, 0.0], [0.0, 0.0, 29.613]], "symbols": ["Ge", "Ge", "S", "S", "Ge", "Ge", "S", "S", "Ge", "Ge", "S", "S", "Ge", "Ge", "S", "S", "Ag", "Ag", "Ag", "Ag", "Ag", "Ag", "Ag", "Ag", "Ag", "Ag", "Ag", "Ag", "Ag", "Ag", "Ag", "Ag", "Ag", "Ag", "Ag", "Ag", "Ag", "Ag", "Ag", "Ag", "Ag", "Ag", "Ag", "Ag", "Ag", "Ag", "Ag", "Ag", "Ag", "Ag", "Ag", "Ag", "Ag", "Ag", "Ag", "Ag", "Ag", "Ag", "Ag", "Ag", "Ag", "Ag", "Ag", "Ag"], "positions_A": [[-6.667, 4.509, 19.95], [-4.892, 6.836, 22.611], [-6.664, 5.247, 22.268], [-4.892, 7.518, 20.263], [-3.093, 4.522, 19.918], [-1.346, 6.842, 22.592], [-3.117, 5.27, 22.254], [-1.353, 7.558, 20.236], [0.37, -0.157, 19.958], [2.133, 2.198, 22.613], [0.368, 0.605, 22.265], [2.146, 2.845, 20.267], [0.401, 4.444, 19.896], [2.126, 6.809, 22.605], [0.377, 5.219, 22.226], [2.138, 7.478, 20.261], [0.036, 0.047, 17.416], [-2.191, 1.731, 17.539], [-4.452, 3.392, 17.423], [-6.617, 5.195, 17.457], [1.786, 2.325, 17.484], [-0.421, 4.065, 17.392], [-2.691, 5.694, 17.53], [-4.854, 7.474, 17.452], [-6.844, 7.198, 15.39], [1.546, 4.319, 15.39], [-0.662, 6.046, 15.39], [-6.403, 3.167, 15.39], [-8.61, 4.895, 15.39], [-0.221, 2.015, 15.39], [-2.429, 3.743, 15.39], [-4.636, 5.47, 15.39], [-6.623, 5.182, 13.279], [1.766, 2.303, 13.279], [-0.442, 4.031, 13.279], [-2.649, 5.758, 13.279], [-4.857, 7.486, 13.279], [0.0, 0.0, 13.279], [-2.208, 1.728, 13.279], [-4.416, 3.455, 13.279], [-6.403, 3.167, 11.171], [-8.61, 4.895, 11.171], [-0.221, 2.015, 11.171], [-2.429, 3.743, 11.171], [-4.636, 5.47, 11.171], [-6.844, 7.198, 11.171], [1.546, 4.319, 11.171], [-0.662, 6.046, 11.171], [-2.649, 5.758, 9.06], [-4.857, 7.486, 9.06], [0.0, 0.0, 9.06], [-2.208, 1.728, 9.06], [-4.416, 3.455, 9.06], [-6.623, 5.182, 9.06], [1.766, 2.303, 9.06], [-0.442, 4.031, 9.06], [-2.429, 3.743, 7.0], [-4.636, 5.47, 7.0], [-6.844, 7.198, 7.0], [1.546, 4.319, 7.0], [-0.662, 6.046, 7.0], [-6.403, 3.167, 7.0], [-8.61, 4.895, 7.0], [-0.221, 2.015, 7.0]]}, "structure_after_dft": {"cell_A": [[3.532, 4.607, 0.0], [-10.597, 4.607, 0.0], [0.0, 0.0, 29.613]], "symbols": ["Ge", "Ge", "S", "S", "Ge", "Ge", "S", "S", "Ge", "Ge", "S", "S", "Ge", "Ge", "S", "S", "Ag", "Ag", "Ag", "Ag", "Ag", "Ag", "Ag", "Ag", "Ag", "Ag", "Ag", "Ag", "Ag", "Ag", "Ag", "Ag", "Ag", "Ag", "Ag", "Ag", "Ag", "Ag", "Ag", "Ag", "Ag", "Ag", "Ag", "Ag", "Ag", "Ag", "Ag", "Ag", "Ag", "Ag", "Ag", "Ag", "Ag", "Ag", "Ag", "Ag", "Ag", "Ag", "Ag", "Ag", "Ag", "Ag", "Ag", "Ag"], "positions_A": [[-6.671, 4.537, 19.935], [-4.911, 6.852, 22.58], [-6.675, 5.24, 22.292], [-4.902, 7.504, 20.195], [-3.089, 4.555, 19.92], [-1.355, 6.863, 22.586], [-3.127, 5.288, 22.29], [-1.344, 7.569, 20.197], [0.348, -0.15, 19.936], [2.113, 2.187, 22.585], [0.348, 0.583, 22.289], [2.12, 2.818, 20.211], [0.385, 4.468, 19.913], [2.126, 6.803, 22.598], [0.357, 5.228, 22.291], [2.13, 7.474, 20.234], [0.032, 0.044, 17.345], [-2.19, 1.753, 17.435], [-4.465, 3.384, 17.373], [-6.625, 5.179, 17.377], [1.8, 2.348, 17.417], [-0.417, 4.06, 17.341], [-2.7, 5.682, 17.433], [-4.858, 7.477, 17.385], [-6.844, 7.198, 15.34], [1.546, 4.319, 15.34], [-0.662, 6.046, 15.34], [-6.403, 3.167, 15.34], [-8.61, 4.895, 15.34], [-0.221, 2.015, 15.34], [-2.429, 3.743, 15.34], [-4.636, 5.47, 15.34], [-6.623, 5.182, 13.267], [1.766, 2.303, 13.267], [-0.442, 4.031, 13.267], [-2.649, 5.758, 13.267], [-4.857, 7.486, 13.267], [0.0, 0.0, 13.267], [-2.208, 1.728, 13.267], [-4.416, 3.455, 13.267], [-6.403, 3.167, 11.197], [-8.61, 4.895, 11.197], [-0.221, 2.015, 11.197], [-2.429, 3.743, 11.197], [-4.636, 5.47, 11.197], [-6.844, 7.198, 11.197], [1.546, 4.319, 11.197], [-0.662, 6.046, 11.197], [-2.649, 5.758, 9.127], [-4.857, 7.486, 9.127], [0.0, 0.0, 9.127], [-2.208, 1.728, 9.127], [-4.416, 3.455, 9.127], [-6.623, 5.182, 9.127], [1.766, 2.303, 9.127], [-0.442, 4.031, 9.127], [-2.429, 3.743, 7.087], [-4.636, 5.47, 7.087], [-6.844, 7.198, 7.087], [1.546, 4.319, 7.087], [-0.662, 6.046, 7.087], [-6.403, 3.167, 7.087], [-8.61, 4.895, 7.087], [-0.221, 2.015, 7.087]]}}], "notes_on_the_results": {"known_limit": "For monolayer GeS on Ag(100), the barriers depend on where in the sheet its HSE06 edges are lined up. If r²SCAN+rVV10's potential is read at the face that is away from the contact, in place of the innermost atoms, the electron barrier is about 0.11 eV higher, and the hole barrier as much lower, which is 4% of the sheet's gap. Which reading is the better is untested here, so that is an uncertainty, and not a correction. Both come from the same runs of our DFT code, and differ because the contact doesn't shift the potential evenly through the sheet.", "notes": ["some of the sheet's atoms lie about a bond's length from the contact's, so mixed states may lie in its gap"]}, "run_times": ["starting structure from the learned potential PET-MAD, 2 runs (56 to 64 atoms): 28 to 48 s each on 16 vCPUs (AMD EPYC).", "r²SCAN+rVV10 relaxation in our DFT code, 2 runs (56 to 64 atoms): 355 to 466 s each on 16 vCPUs (AMD EPYC).", "r²SCAN+rVV10 single point in our DFT code, 2 runs (56 to 64 atoms): 226 to 253 s each on 16 vCPUs (AMD EPYC, Intel Xeon).", "r²SCAN+rVV10 single points on the whole and its two parts in our DFT code, 2 runs (56 to 64 atoms): 152 to 247 s each on 16 vCPUs (AMD EPYC)."]}